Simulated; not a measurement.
{"reaction": "SiEt(NMe2)3 → SiH(NMe2)3 + C2H4", "what": "β-Hydride elimination from Et in tris(dimethylamino)(ethyl)silane, in the gas", "ligands": {"Et": "ethyl", "NMe2": "dimethylamido"}, "about": "Each species is calculated as one uncharged molecule in vacuum, in its lowest form found, whatever its form in a real solid, liquid or vapour. Molecules are chosen to fill series, and some have never been made.", "series": ["β-Hydride elimination from Et in MEt(NMe2)3, in the gas", "β-Hydride elimination from X in Si(NMe2)3X, in the gas", "β-Hydride elimination from Et in SiEtZ3, in the gas"], "method": {"program": "The DFT code, in Gaussian basis sets, with all electrons and scalar relativity (X2C).", "structures": "Shapes, conformers and spins were searched with the learned potential OrbMol-v2. The lowest few of each spin were then relaxed in PBE0-D3(BJ), which also gave the harmonic vibrations. That used x2c-TZVPPall on C and H, and the energies' basis on other atoms.", "energies": "Single points on those structures, each with a search for lower electronic states, in x2c-TZVPPall (quadruple zeta from K on) with added diffuse functions, and with no counterpoise correction. Open shells are unrestricted, and so is a singlet where that lowers it. Each species has the spin that is lowest in ωB97M-V, which is the main method. ωB97M(2) is a double hybrid.", "CCSD(T)": "On restricted Hartree–Fock orbitals, in x2c-TZVPPall, plus MP2's change on going to x2c-QZVPPall with added diffuse functions. Hf to Hg instead have cc-pwCVTZ-PP and cc-pwCVQZ-PP, with core potentials. The valence is correlated, with any shells just under it, and the rest is frozen. It isn't extrapolated to a complete basis.", "thermal_terms": "An ideal gas at 1 bar, of rigid rotors with PBE0-D3(BJ)'s unscaled harmonic vibrations. The entropy of modes under about 100 cm⁻¹ is damped by Grimme's formula. Only one conformer counts, so entropies and free energies of floppy molecules are rough. All the methods share these terms, and the spin–orbit shift.", "charges_and_bond_orders": "Intrinsic charges and spin populations come from the DFT code's own form of intrinsic atomic orbitals, and bond orders are Wiberg–Mayer indices in similar orbitals.", "spin_orbit_coupling": "Only degenerate radicals' first-order lowering is counted, from their PBE0 orbitals, or for a free atom from the DFT code's built-in PBE atom."}, "check_against_measurements": "This kind of step is unchecked, as the check had no such case. On 16 measured enthalpies of reductive elimination (of H2, CH4, SiH4 or a halogen, mostly from groups 13 and 14), ωB97M-V is off by a mean of 11 kJ/mol (3.7%), and passes the marks that were set beforehand.", "check_of_the_search": "Of 139 random reactions that were searched again, with 2.5 times the effort and other random starts, 0 of 263 species and 2 of 32 saddles came out over 4 kJ/mol lower. The largest fall in a barrier was 41 kJ/mol (13%). The reaction enthalpies moved by a mean of 0.1 kJ/mol (0.04%). That leaves out 1 whose repeat hadn't ended.", "products_less_reactants": {"enthalpy_at_298_K_kJ_per_mol": {"ωB97M-V": 130.1, "PBE0-D3(BJ)": 140.6, "r²SCAN-D4": 132.6, "ωB97M(2)": 128.4, "CCSD(T)": 123.3}, "agreement": "The 5 values agree on its sign. They span 17 kJ/mol, or 13% of ωB97M-V's.", "its_parts_kJ_per_mol": {"ωB97M-V electronic energy": 144.5, "spin–orbit shift": 0.0, "PBE0-D3(BJ) zero-point energy": -16.5, "heating to 298 K": 2.2}, "PBE0-D3(BJ)_entropy_at_298_K_J_per_mol_K": 157, "ωB97M-V_Gibbs_energy_at_1_bar_kJ_per_mol": {"298 K": 83, "500 K": 51, "700 K": 19}, "D3(BJ)_dispersion's_part_of_PBE0's_value_kJ_per_mol": 18.8}, "barrier": {"path": "One step, in the reactant's spin, in which a hydrogen moves from the ligand's β carbon to the centre, through a four-membered ring. No other mechanism was searched, and one may be faster.", "search": "It's the lowest found in 40 tries with the learned potential OrbMol-v2, refined in PBE0-D3(BJ). Only the potential's own saddle, which lies close by, was followed downhill to both sides.", "check_against_measurements": "This reaction counts as unchecked, as the check had too few cases like it. A check on 9 measured activation energies (of β-hydride elimination from alkyls of B, Al and Ga, and of the decay of SiH4, Si2H6 and GeH4) missed its marks, as only 5 gave a saddle in PBE0. With ωB97M-V added for such saddles, 9 of the same cases give one, and ωB97M-V is off by a mean of 10 kJ/mol (6.3%), and most on Si2H6, whose saddle lies under its products. Its changes between like molecules are 83% off, and too few are clear for a verdict.", "from_the_separate_reactants_to_the_saddle_without_tunnelling": {"enthalpy_at_298_K_kJ_per_mol": {"ωB97M-V": 361.8, "PBE0-D3(BJ)": 351.8, "r²SCAN-D4": 340.7, "ωB97M(2)": 364.2, "CCSD(T)": 361.6}, "agreement": "The 5 values agree on its sign. They span 24 kJ/mol, or 7% of ωB97M-V's.", "its_parts_kJ_per_mol": {"ωB97M-V electronic energy": 374.1, "spin–orbit shift": 0.0, "PBE0-D3(BJ) zero-point energy": -9.4, "heating to 298 K": -2.9}, "PBE0-D3(BJ)_entropy_at_298_K_J_per_mol_K": -29, "ωB97M-V_Gibbs_energy_at_1_bar_kJ_per_mol": {"298 K": 370, "500 K": 376, "700 K": 381}, "D3(BJ)_dispersion's_part_of_PBE0's_value_kJ_per_mol": -2.8}, "saddle_in_PBE0-D3(BJ)": {"imaginary_wavenumber_cm⁻¹": 705, "breaking": [{"bond": "C–H", "length_Å": 1.604, "order": 0.26}, {"bond": "Si–C", "length_Å": 2.254, "order": 0.29}], "forming": [{"bond": "Si–H", "length_Å": 1.613, "order": 0.4}], "moving_hydrogen's_intrinsic_charge_e": -0.17, "centre's_intrinsic_charge_e": 1.37, "atoms_Å": "Si 0.000 0.000 0.000; C -2.048 -1.032 -0.243; C -1.033 -1.930 -0.536; H -2.626 -0.583 -1.043; H -2.566 -1.089 0.708; H -1.545 0.437 0.160; H -0.745 -2.109 -1.562; H -0.691 -2.627 0.215; C 1.958 -1.865 0.664; N 1.513 -0.859 -0.270; C 1.912 -1.231 -1.606; H 3.053 -1.873 0.739; H 1.551 -1.692 1.658; H 1.651 -2.873 0.347; H 1.469 -0.573 -2.350; H 1.606 -2.261 -1.846; H 3.003 -1.188 -1.715; C 1.354 1.812 -1.639; N 0.105 1.187 -1.263; C -1.009 1.922 -1.801; H 2.197 1.318 -1.161; H 1.364 2.868 -1.335; H 1.510 1.787 -2.727; H -1.959 1.493 -1.486; H -1.000 2.972 -1.475; H -0.985 1.924 -2.899; C -0.912 0.711 2.573; N 0.170 0.363 1.691; C 1.441 0.715 2.285; H -1.880 0.495 2.123; H -0.844 0.153 3.516; H -0.902 1.781 2.828; H 2.258 0.545 1.589; H 1.452 1.776 2.568; H 1.636 0.135 3.198"}}, "rates": {"method": "Transition-state theory for this one path, with no tunnelling or recrossing. It's capped where the step or its reverse would outrun the collisions of hard spheres 5 Å across. It's the forward rate alone, in the high-pressure limit, so a small molecule at a reactor's pressure can be far slower, and a surface far faster. The rates aren't checked against measurements, and an error of 10 kJ/mol changes one 8-fold at 300 °C. The methods share their entropies, whose error can be tenfold too, and isn't in the spread.", "200 °C": {"log10_of_the_rate_per_s": {"ωB97M-V": -28.4, "PBE0-D3(BJ)": -27.3, "r²SCAN-D4": -26.1, "ωB97M(2)": -28.7, "CCSD(T)": -28.4}, "spread_across_methods_in_powers_of_ten": 2.6, "in_ωB97M-V": {"set_by": "the saddle", "ΔH_kJ_per_mol": 361, "log10_of_the_prefactor_of_exp(−ΔH/RT)_per_s": 11.5}}, "300 °C": {"log10_of_the_rate_per_s": {"ωB97M-V": -21.3, "PBE0-D3(BJ)": -20.4, "r²SCAN-D4": -19.4, "ωB97M(2)": -21.5, "CCSD(T)": -21.3}, "spread_across_methods_in_powers_of_ten": 2.1, "in_ωB97M-V": {"set_by": "the saddle", "ΔH_kJ_per_mol": 361, "log10_of_the_prefactor_of_exp(−ΔH/RT)_per_s": 11.6}}, "400 °C": {"log10_of_the_rate_per_s": {"ωB97M-V": -16.3, "PBE0-D3(BJ)": -15.6, "r²SCAN-D4": -14.7, "ωB97M(2)": -16.5, "CCSD(T)": -16.3}, "spread_across_methods_in_powers_of_ten": 1.8, "in_ωB97M-V": {"set_by": "the saddle", "ΔH_kJ_per_mol": 360, "log10_of_the_prefactor_of_exp(−ΔH/RT)_per_s": 11.6}}}, "species": [{"species": "SiEt(NMe2)3", "name": "tris(dimethylamino)(ethyl)silane", "formula": "C8H23N3Si", "spin": "singlet", "starts_relaxed": {"by the learned potential": 32, "by DFT, until clearly higher": 2}, "in_PBE0-D3(BJ)": {"bonds_to_the_centre": [{"ligand": "Et", "count": 1, "distances_Å": {"Si–C": 1.876}, "bond_order": 0.82, "relaxed_force_constant_N_per_m": 277, "ligand's_intrinsic_charge_e": -0.3}, {"ligand": "NMe2", "count": 3, "distances_Å": {"Si–N": 1.727}, "bond_order": 0.82, "relaxed_force_constant_N_per_m": 386, "ligand's_intrinsic_charge_e": -0.37}], "angles_degrees": {"C–Si–N": [108, 114], "N–Si–N": [105, 117]}, "centre's_charge_e": {"intrinsic": 1.41, "Bader": 3.07}, "dipole_moment_D": 0.34, "highest_filled_level_eV": -5.72, "orbital_gap_eV": 5.47, "zero_point_energy_kJ_per_mol": 827.1, "entropy_at_298_K_J_per_mol_K": 554, "strongest_harmonic_infrared_bands_[cm⁻¹,km/mol]": [[1021, 402], [1326, 204], [2971, 240], [2977, 375], [3010, 334]], "atoms_Å": "Si 0.000 0.000 0.000; C -2.827 0.136 -0.222; C -1.617 -0.687 -0.658; H -3.764 -0.298 -0.578; H -2.886 0.198 0.867; H -2.774 1.160 -0.597; H -1.603 -0.792 -1.747; H -1.705 -1.706 -0.266; C 2.571 -0.975 0.189; N 1.229 -1.177 -0.297; C 1.166 -2.149 -1.356; H 3.248 -0.605 -0.595; H 2.576 -0.253 1.007; H 2.995 -1.913 0.570; H 0.140 -2.306 -1.685; H 1.556 -3.118 -1.018; H 1.759 -1.852 -2.234; C 1.303 2.427 -0.229; N 0.231 1.573 -0.677; C -0.257 1.950 -1.978; H 1.653 2.118 0.756; H 0.970 3.470 -0.154; H 2.163 2.408 -0.915; H -1.075 1.303 -2.292; H -0.635 2.980 -1.969; H 0.526 1.899 -2.749; C 0.253 -0.825 2.638; N 0.016 0.247 1.706; C -0.538 1.417 2.338; H 0.651 -1.697 2.121; H 0.976 -0.526 3.410; H -0.668 -1.126 3.158; H -0.752 2.187 1.598; H -1.473 1.189 2.870; H 0.159 1.836 3.077"}}, {"species": "SiH(NMe2)3", "name": "tris(dimethylamino)silane (3DMAS)", "formula": "C6H19N3Si", "spin": "singlet", "starts_relaxed": {"by the learned potential": 32, "by DFT, until clearly higher": 3}, "in_PBE0-D3(BJ)": {"bonds_to_the_centre": [{"ligand": "H", "count": 1, "distances_Å": {"Si–H": 1.49}, "bond_order": 0.85, "relaxed_force_constant_N_per_m": 272, "ligand's_intrinsic_charge_e": -0.19}, {"ligand": "NMe2", "count": 3, "distances_Å": {"Si–N": 1.72}, "bond_order": 0.83, "relaxed_force_constant_N_per_m": 409, "ligand's_intrinsic_charge_e": -0.37}], "angles_degrees": {"H–Si–N": [104, 118], "N–Si–N": [106, 120]}, "centre's_charge_e": {"intrinsic": 1.27, "Bader": 3.05}, "dipole_moment_D": 0.65, "highest_filled_level_eV": -5.84, "orbital_gap_eV": 5.58, "zero_point_energy_kJ_per_mol": 676.4, "entropy_at_298_K_J_per_mol_K": 493, "strongest_harmonic_infrared_bands_[cm⁻¹,km/mol]": [[1024, 388], [1248, 169], [1331, 208], [2979, 543], [3016, 316]], "atoms_Å": "Si 0.000 0.000 0.000; H -1.024 0.821 -0.705; C -0.105 -2.627 0.868; N -0.744 -1.541 0.170; C -1.816 -1.969 -0.690; H -0.821 -3.164 1.503; H 0.692 -2.250 1.511; H 0.335 -3.361 0.178; H -1.476 -2.673 -1.464; H -2.604 -2.472 -0.115; H -2.267 -1.111 -1.192; C 1.424 1.523 1.830; N 0.462 0.478 1.583; C -0.320 0.158 2.751; H 0.942 2.440 2.196; H 2.155 1.215 2.589; H 1.965 1.768 0.916; H -1.063 -0.602 2.516; H -0.846 1.041 3.141; H 0.318 -0.223 3.560; C 1.340 0.556 -2.359; N 1.406 0.160 -0.977; C 2.662 -0.445 -0.613; H 2.116 1.296 -2.594; H 1.482 -0.294 -3.043; H 0.372 1.007 -2.580; H 2.868 -1.353 -1.198; H 3.498 0.248 -0.779; H 2.662 -0.717 0.443"}}, {"species": "C2H4", "name": "ethylene", "formula": "C2H4", "smiles": "C=C", "spin": "singlet"}], "run_times": ["search over shapes, conformers and spins, with the learned potential OrbMol-v2, 3 runs (6 to 35 atoms): 14 to 197 s each on 4 vCPUs (AMD EPYC).", "PBE0-D3(BJ) relaxations and vibrations, in the DFT code, 2 runs (29 to 35 atoms): 75 to 257 s each on 16 vCPUs (AMD EPYC, Intel Xeon).", "single points in four functionals, with PBE0's charges and bond orders, in the DFT code, 3 runs (29 to 35 atoms): 69 to 197 s each on 16 vCPUs (AMD EPYC).", "PBE0-D3(BJ) relaxations and vibrations, in the DFT code (6 atoms): 10 s on 4 vCPUs (AMD EPYC).", "single points in four functionals, with PBE0's charges and bond orders, in the DFT code (6 atoms): 17 s on 4 vCPUs (AMD EPYC).", "CCSD(T) in a triple-zeta basis, and MP2 in a quadruple-zeta one, in the DFT code, 3 runs (29 to 35 atoms): 32 to 83 s each on one H200.", "CCSD(T) in a triple-zeta basis, and MP2 in a quadruple-zeta one, in the DFT code (6 atoms): 5 s on 4 vCPUs (AMD EPYC).", "search for the saddle point, with the learned potential OrbMol-v2 (35 atoms): 2,455 s on 4 vCPUs (AMD EPYC).", "PBE0-D3(BJ) saddle search and vibrations, in the DFT code (35 atoms): 248 s on 16 vCPUs (AMD EPYC)."]}